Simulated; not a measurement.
{"formula": "IrAuZn2", "space_group": "Cmmm", "property": "electric field gradients and quadrupole couplings", "method": {"name": "r²SCAN", "program": "dft", "known_error": "These runs use's own PAW data, which differ from the ground state's."}, "notes": ["The gradients are for atoms at rest. Vzz is the tensor's principal value of largest size. A coupling is the size of eQVzz/h, for the isotope's tabulated quadrupole moment Q (Stone, IAEA, INDC(NDS)-0833, 2021).", "Spin–orbit coupling is left out, which can move the gradients at and beside Ir and Au. In our tests it moved some heavy elements' by next to nothing, and Bi's in Bi₂Se₃ by over half."], "caution": "Some of these results are doubtful; see the notes after them.", "structure": {"cell": {"a": 5.714, "b": 6.715, "c": 3.012}, "sites": [["Ir", "2a", 0, 0, 0], ["Au", "2b", 0.5, 0, 0], ["Zn", "4f", 0.25, 0.25, 0.5]], "relaxed_in": "r²SCAN", "starting_structure": "a calculated one from the Alexandria database"}, "values": {"sites": {"Ir": {"Vzz_1e21_V_per_m2": 16.7, "asymmetry": 0.63, "isotope": "191Ir", "quadrupole_coupling_size_MHz": 329, "highest_NQR_line_MHz": 175}, "Au": {"Vzz_1e21_V_per_m2": -25.2, "asymmetry": 0.26, "Vzz_axis": "along a (towards a neighbouring Ir)", "isotope": "197Au", "quadrupole_coupling_size_MHz": 334, "highest_NQR_line_MHz": 169}, "Zn": {"Vzz_1e21_V_per_m2": 4.84, "asymmetry": 0.98, "isotope": "67Zn", "quadrupole_coupling_size_MHz": 14.3, "highest_NQR_line_MHz": 3.79}}}, "ground_state": {"method": "r²SCAN", "program": "dft", "energy_above_hull_meV_per_atom": 3, "magnetic_order": "none"}, "notes_on_the_results": {"notes": ["By Löwdin's projections in the DFT code, Au's d orbitals hold 9.76 electrons, and dxy + dx²−y² − (dxz + dyz)/2 − dz² is +0.04, with z along the axis of Vzz. These counts move charge from anions to cations, so they compare only between sites with like neighbours, and to about 0.03 electron. A positive imbalance makes Vzz more positive, but uneven p orbitals, which aren't counted, often outweigh it.", "The gradient at Au is less sure than the known error says. Those of linear gold(I) were 11 to 38% too small, and those of square-planar gold(III) up to 1.9 mm/s off, most of all where the measured one is near zero.", "The gradient at Ir is less sure than the known error says.", "At Ir and Zn, a coarser mesh of k-points may change the gradient by up to a quarter, or by 0.04 × 10²¹ V/m² where it is small.", "Where the asymmetry is near 1, Vzz's sign and axis say little."]}, "run_times": {"this_property": ["r²SCAN single point with electric field gradients (4 atoms, 17,640 k-points): 2.9 min on 4 vCPUs (Intel Xeon).", "r²SCAN single point with electric field gradients on a coarser k-mesh as a check (4 atoms, 6,750 k-points): 30 s on 4 vCPUs (Intel Xeon).", "r²SCAN single point (4 atoms, 3,718 k-points): 32 s on 4 vCPUs (AMD EPYC).", "Together these used 16 vCPU-minutes."]}}